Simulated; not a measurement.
{"formula": "BaNb2O3(PO4)2", "space_group": "R-3m", "property": "Seebeck coefficient against doping and temperature", "of": {"carriers": "electrons"}, "method": {"name": "Boltzmann equation at a constant relaxation time, on HSE06's bands with spin–orbit coupling, as our own script fitted them to its levels and r²SCAN's", "program": "The DFT code and BoltzTraP2 26.3.1", "known_error": "In our only tests with gaps over 1 eV in r²SCAN, on three oxides and TiCoSb, whose gaps reach 2.2 eV, it fell short of all 14 measured coefficients, typically by a third. Our checks add no k-points between the lines that a note describes, so a value can occasionally be off by several times what they show, above all where many bands cross near an edge, as in a supercell."}, "notes": ["Each mass is that of one parabolic band with as many electrons and the same conductivity or Seebeck coefficient.", "While one sign of carrier conducts, the coefficient depends on how the relaxation time changes with energy, and not on its length. The second set of values has scattering in proportion to the density of states, which in doped crystals missed measurements by more, nearly always falling short, and sometimes had the wrong sign.", "Doping only moves the Fermi level in the static crystal's bands, which is crude at 10²¹ per cm³. Phonon drag and polarons are left out, and whether the crystal can be so doped or so heated isn't calculated.", "The remaining notes are on the crystal's structure and ground state.", "The gap in r²SCAN is typically 20 to 30% too narrow, by our tests."], "caution": "Some of these results are doubtful; see the notes after them.", "structure": {"cell": {"a": 5.296, "c": 29.096}, "sites": [["Ba", "3a", 0, 0, 0], ["Nb", "6c", 0, 0, 0.129], ["P", "6c", 0, 0, 0.3994], ["O", "6c", 0, 0, 0.3477], ["O", "9d", 0.5, 0, 0.5], ["O", "18h", 0.1585, 0.8415, 0.582]], "relaxed_in": "r²SCAN", "starting_structure": "a calculated one, made by putting other elements into a structure from the Materials Project or the Crystallography Open Database and relaxing it with the learned potential PET-OMat"}, "values": {"net_doping_per_cm3": [1e+18, 1e+19, 1e+20, 1e+21], "seebeck_coefficient_microvolt_per_K": {"300 K": [-526, -329, -147, -132], "600 K": [-689, -492, -308, -180], "900 K": [-776, -579, -384, -207]}, "seebeck_coefficient_with_scattering_by_density_of_states_microvolt_per_K": {"300 K": [-478, -282, -97, -23], "600 K": [-576, -378, -189, -94], "900 K": [-669, -472, -281, -152]}, "seebeck_coefficient_by_axis_microvolt_per_K": {"a": {"300 K": [-527, -330, -148, -132], "600 K": [-690, -493, -309, -180], "900 K": [-777, -579, -385, -207]}, "c": {"300 K": [-455, -258, -78, null], "600 K": [null, null, null, null], "900 K": [null, null, null, null]}}, "conductivity_over_relaxation_time_1e18_per_ohm_m_s": {"300 K": [0.028, 0.28, 2.5, 18], "600 K": [0.022, 0.22, 2.1, 20], "900 K": [0.021, 0.21, 2.0, 20]}, "conductivity_over_relaxation_time_by_axis_1e18_per_ohm_m_s": {"a": {"300 K": [0.042, 0.41, 3.8, 26], "600 K": [0.033, 0.33, 3.2, 29], "900 K": [0.031, 0.31, 3.1, 30]}, "c": {"300 K": [0.0014, 0.013, 0.078, null], "600 K": [null, null, null, null], "900 K": [null, null, null, null]}}, "fermi_level_above_the_conduction_band_bottom_eV": {"300 K": [-0.1, -0.04, 0.04, 0.17], "600 K": [-0.26, -0.14, -0.02, 0.14], "900 K": [-0.46, -0.28, -0.1, 0.11]}, "conductivity_mass_in_electron_masses": {"300 K": [0.99, 1.0, 1.1, 1.6], "600 K": [1.3, 1.3, 1.3, 1.4], "900 K": [1.4, 1.4, 1.4, 1.4]}, "seebeck_mass_in_electron_masses": {"300 K": [1.3, 1.3, 1.3, 5.1], "600 K": [2.3, 2.3, 2.5, 4.0], "900 K": [3.0, 3.0, 3.1, 3.4]}, "highest_power_factor_over_relaxation_time_1e10_W_per_m_K2_s": {"300 K": 31, "600 K": 63, "900 K": 85}, "doping_at_that_power_factor_per_cm3": {"300 K": 1e+21, "600 K": 1e+21, "900 K": 1e+21}, "seebeck_coefficient_at_that_power_factor_microvolt_per_K": {"300 K": -132, "600 K": -180, "900 K": -207}, "gap_of_these_bands_eV": 3.49}, "ground_state": {"method": "r²SCAN", "program": "dft", "energy_above_hull_meV_per_atom": 4, "magnetic_order": "none"}, "notes_on_the_results": {"notes": ["The bands are r²SCAN's, corrected by a fit to HSE06's own levels at 35 k-points. Near the edges the fit misses a point that is left out of it by about 4 meV, on average.", "The bands have a gap of 3.49 eV, against a gap of 2.49 eV in r²SCAN with spin–orbit coupling.", "Within 0.3 eV of their bottom, the conduction bands have minima at Γ (one valley), at Γ (one valley, 0.18 eV higher) and at Γ (one valley, 0.27 eV higher).", "The sums count the calculated bands' states within 1.2 eV of the band edges, with BoltzTraP2's limit on the Fermi function's argument (fd._FD_XMAX) set to 60. For the second set, our script finds the mean squared velocity at each energy in bins of 0.005 meV, on up to eight randomly shifted k-meshes.", "BoltzTraP2 interpolated the bands from 262 k-points that symmetry leaves distinct, and misses further points near the edges by about 1 meV. The crystal's lattice planes lie up to 9.7 Å apart, so each k-point near a band edge was put on a line of 16 across the zone, at right angles to those planes. As a check, the sums were repeated with lines of half as many, and with a Fourier series that is smoother from one line to the next, each time with other random shifts. That changes the given tables of Seebeck coefficients and conductivities by 1% or less, with a coefficient's size taken as at least 86 μV/K and at most 500. The values along an axis are null wherever it conducts under 2% as well as the best, since the fit's errors of a few meV can exceed the bands' own dispersion along it.", "The values without an axis are for grains of all orientations side by side. It can conduct under 5% as well along c as it does at best, so the coefficient there is of little use.", "The highest power factor is sought among the dopings of 10¹⁷ to 10²¹ per cm³ that give the coefficient the carriers' own sign, and leave the Fermi level within 0.5 eV of the gap. At 300, 600 and 900 K it is still rising at one of those limits."]}, "run_times": {"this_property": ["r²SCAN+SOC single point with band energies, 3 runs (16 atoms, 49 k-points): from 12 s (bands at 5 k-points) to 81 s (bands at 125 k-points) on 16 vCPUs (Intel Xeon), summing to 1.8 min.", "Gaussian-process model of a hybrid's correction to the bands, 3 runs: 1 to 2 s each on 4 vCPUs (AMD EPYC), summing to 5 s.", "HSE06+SOC single point with band energies, 2 runs (16 atoms, 25 k-points, light settings): 3.9 min (bands at 12 k-points) and 4.3 min (bands at 18 k-points) on 16 vCPUs (Intel Xeon).", "r²SCAN+SOC single point with band energies, 2 runs (16 atoms, 49 k-points): 20 s (bands at 72 k-points) and 20 s (bands at 71 k-points) on 16 vCPUs (Intel Xeon).", "BoltzTraP2, band interpolation and Boltzmann transport, 3 runs (16 atoms, 12 bands): from 26 s to 29 s (both of those: 262 irreducible k-points) on 4 vCPUs (AMD EPYC), summing to 81 s.", "BoltzTraP2, band interpolation and search for valleys (16 atoms, 12 bands, 125 irreducible k-points): 4 s on 4 vCPUs (AMD EPYC).", "Together these used 3.0 vCPU-hours."]}}